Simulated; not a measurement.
{"formula": "La2InSb4", "space_group": "P-4m2", "property": "orbital make-up of the electronic states", "method": {"name": "r²SCAN+rVV10, with Löwdin's projections of the states", "program": "our DFT code", "known_error": "In our tests on 61 crystals, our DFT code and VASP agreed within 0.05 eV on a centre and 1 point on a share nine times in ten, but another choice of orbitals often changes a share by 10 to 60% of itself, and typically moves a centre by 0.1 eV, or by 0.3 for an early metal's d and 0.7 for a metal's p."}, "notes": ["Our DFT code projects the states on free atoms' orbitals, made orthogonal by Löwdin's method, and our own script averages over energy, so counts and shares are approximate.", "A shell's centre is the mean energy of the middle 80% of its filled states, over all its element's atoms, and its marks are the means around their 10% and 90% points. Its count includes its share of the bonds, so a formally empty shell has one too.", "Energies are from the Fermi level, and states are counted down to −12 eV, or −17 for La 5d, In 5s, In 5p, Sb 5s and Sb 5p. A shell may have gaps between its marks, so its centre is a mean and needn't be a level. Weight in a distant band can pull a mark far out, and the centre too.", "Densities of states are of both spins, and are converged to about 5%, except beside narrow peaks and in dips. Those at the Fermi level are averaged over about 0.1 eV, so beside a steep edge they take in its tail.", "The rest of the states lies in shells that aren't named, such as most elements' outer s, or in no orbital, as between the atoms. Most metals' empty p shells aren't projected on, so their neighbours' counts and shares take in part of that weight.", "The d shell of La is wide enough to take in part of the neighbours' states, so its weight in the filled states and at the Fermi level can be too high.", "The f shell of La is empty in the free atom, so its count is mixed in from other states, and its weight in the filled states and at the Fermi level depends much on the projection.", "These states are calculated without spin–orbit coupling, which would split In 5p and Sb 5p."], "structure": {"cell": {"a": 4.411, "c": 11.042}, "sites": [["La", "2g", 0, 0.5, 0.2736], ["In", "1a", 0, 0, 0], ["Sb", "1c", 0.5, 0.5, 0.5], ["Sb", "1d", 0, 0, 0.5], ["Sb", "2g", 0, 0.5, 0.8321]], "relaxed_in": "r²SCAN+rVV10", "starting_structure": "a calculated one, made by putting other elements into a structure from the Materials Project or the Crystallography Open Database and relaxing it with the learned potential PET-OMat"}, "values": {"filled_shells": {"La 5d": {"electrons_per_atom": 2.2, "centre_eV": -2.91, "lower_mark_eV": null, "upper_mark_eV": -1.0}, "La 4f": {"electrons_per_atom": 0.2, "centre_eV": -1.86, "lower_mark_eV": -5.1, "upper_mark_eV": -0.4}, "In 5s": {"electrons_per_atom": 1.1, "centre_eV": -6.78, "lower_mark_eV": -10.4, "upper_mark_eV": -4.2}, "In 5p": {"electrons_per_atom": 1.9, "centre_eV": null, "lower_mark_eV": null, "upper_mark_eV": -1.9}, "Sb 5s": {"electrons_per_atom": 1.6, "centre_eV": -9.46, "lower_mark_eV": -10.8, "upper_mark_eV": -5.7}, "Sb 5p": {"electrons_per_atom": 3.4, "centre_eV": -2.76, "lower_mark_eV": -5.5, "upper_mark_eV": -1.3}}, "states_at_the_fermi_level_per_eV_per_atom": 0.25, "mean_states_per_eV_per_atom_in_ranges_from_the_fermi_level": {"−1.5 to 0 eV": 0.29, "−0.3 to 0 eV": 0.22, "0 to 0.3 eV": 0.4, "0 to 1.5 eV": 0.73}, "shares_at_the_fermi_level_percent": {"La 5d": 41, "Sb 5p": 33, "In 5s": 7, "La 4f": 7, "Sb 5s": 4, "In 5p": 4, "the rest": 4}, "states_at_the_fermi_level_per_eV_per_atom_of_its_element": {"La 5d": 0.36, "La 4f": 0.059, "In 5s": 0.12, "In 5p": 0.07, "Sb 5s": 0.019, "Sb 5p": 0.15}}, "ground_state": {"method": "r²SCAN+rVV10", "program": "our DFT code", "energy_above_hull_meV_per_atom": 18, "magnetic_order": "none"}, "notes_on_the_results": {"notes": ["Part of In 5p lies far down, among the s bands, which pull its lower mark down to −9.7 eV, and can pull its centre too, which comes out at −4.34 eV, so neither is given as a value.", "Part of La 5d lies far down, among the s bands, which pull its lower mark down to −8.5 eV, so that isn't given as a value.", "Within 1.5 eV of the Fermi level the density of states, per eV and atom and averaged over about 0.1 eV, is highest (1.45) at the upper end of that range. Within 1.5 eV of the Fermi level it is lowest (0.049) at −0.80 eV."]}, "run_times": {"this_property": ["Our DFT code, r²SCAN+rVV10 single point with density of states (7 atoms, 256 k-points, 1,350-point k-mesh for the density of states): 28 s on 16 vCPUs (AMD EPYC)."]}}